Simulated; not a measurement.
{"formula": "NaCd2GaTe4", "space_group": "I-42m", "property": "band gap", "method": {"name": "HSE06, without phonons or spin–orbit coupling, but for the values that name the coupling", "program": "dft", "known_error": "In our tests on 150 semiconductors to which it gave 1 to 4 eV, HSE06 missed the measured gap by 0.3 eV on average, and was up to about 1 eV too narrow in ionic ones."}, "notes": ["The change that spin–orbit coupling makes to the gap is from HSE06 made self-consistent with it.", "In our tests on 16 gaps under 4 eV, HSE06 with the coupling was 0.2 eV narrower than measured on average, and it can be 1 eV narrower in an ionic crystal."], "structure": {"cell": {"a": 6.752, "c": 11.956}, "sites": [["Na", "2a", 0, 0, 0], ["Cd", "4d", 0, 0.5, 0.25], ["Ga", "2b", 0, 0, 0.5], ["Te", "8i", 0.2263, 0.2263, 0.3773]], "relaxed_in": "r²SCAN+rVV10", "starting_structure": "a calculated one from the Alexandria database"}, "values": {"band_gap_eV": 1.79, "gap_type": "direct", "valence_top_at": "Γ", "conduction_bottom_at": "Γ", "least_direct_gap_eV": 1.79, "band_gap_with_spin_orbit_eV": 1.55, "least_direct_gap_with_spin_orbit_eV": 1.55}, "ground_state": {"method": "r²SCAN+rVV10", "program": "dft", "energy_above_hull_meV_per_atom": 27, "band_gap_eV": 1.4, "band_gap_with_spin_orbit_eV": 1.2, "magnetic_order": "none"}, "run_times": {"this_property": ["HSE06 single point with band energies (8 atoms, 75 k-points, bands at 2 k-points): 18 s on 16 vCPUs (AMD EPYC).", "HSE06 single point (8 atoms, 16 k-points): 5 s on 16 vCPUs (AMD EPYC).", "HSE06+SOC single point (8 atoms, 16 k-points): 36 s on 16 vCPUs (AMD EPYC).", "Together these used 16 vCPU-minutes."]}}